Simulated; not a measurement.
{"formula": "AgAu2Zn4", "space_group": "P2_1/m", "property": "optical response and colour of a metal", "method": {"name": "r²SCAN", "program": "dft", "known_error": "In our tests on 21 metals, its reflectance near 633 nm missed the measured one by 4 percentage points in the median, but by 19 to 28 in copper, TiN and AuAl₂, and in an earlier test by 38 in VN."}, "notes": ["The spectrum is that of independent particles, without local fields or spin–orbit coupling. The free electrons' damping isn't calculated, but taken as 0.1 eV. The transitions between bands are smeared by 0.1 eV, and their lifetimes, which would smooth peaks and dips, are left out.", "A reflectance is a flat surface's at normal incidence, and the colour is that of its mirror reflection in daylight. They and ε are means over polarisations. The film is free-standing and has that mean ε, and the sunlight is AM1.5G. The sphere is far smaller than the wavelength, and a value for a range is a mean over photon energy.", "r²SCAN puts the filled d bands of Au too high, so any transitions from them begin too low, in a true metal by some tenths of an eV.", "The lowest plasmon is taken as the first energy at which ε₁ rises through zero with an ε₂ under 2, or under 5 if that zero is sharp. The strongest peak of energy loss can lie far higher. Over 8 eV ε₁ often grazes zero, so the plasmon can be many eV wide, and another zero could have counted. Its energy hasn't been tested against measurement."], "caution": "The crystal's structure or ground state is in some doubt; see the notes after the results.", "structure": {"cell": {"a": 6.698, "b": 5.04, "c": 7.224, "beta": 114.27}, "sites": [["Ag", "2e", 0.2364, 0.25, 0.2132], ["Au", "2e", 0.6439, 0.25, 0.5736], ["Au", "2e", 0.7756, 0.25, 0.0125], ["Zn", "2e", -0.0031, 0.25, 0.4324], ["Zn", "2e", 0.0599, 0.25, 0.8122], ["Zn", "4f", 0.391, 0.0069, 0.7586]], "relaxed_in": "r²SCAN", "starting_structure": "a calculated one from the Alexandria database"}, "values": {"unscreened_plasma_energy_of_free_electrons_eV": 5.98, "least_unscreened_plasma_energy_over_polarisations_eV": 5.37, "polarisation_of_plasmon_and_onset": "in the direction in which the crystal conducts best", "lowest_plasmon_eV": 10.28, "interband_onset_eV": null, "reflectance_percent": {"450 nm": 77, "550 nm": 78, "633 nm": 75, "650 nm": 75}, "permittivity_at_633_nm": {"ε1": -22, "ε2": 30}, "interband_ε2": {"0.5 eV": 100, "0.75 eV": 68, "1 eV": 55, "1.25 eV": 49, "1.5 eV": 41, "2 eV": 29, "3 eV": 8.0, "5 eV": 3.9}, "plasmonic_quality_−ε1/ε2_at_633_nm": 0.74, "colour_CIELAB": {"L*": 91, "a*": -1, "b*": 0, "C*": 2}, "sunlight_absorbed_by_an_opaque_piece_percent": 23, "daylight_through_a_10_nm_film_percent": 15, "width_of_hyperbolic_range_eV": 0.0, "absorption_of_a_small_sphere_in_water_um2_per_um3": {"400 to 700 nm": 9.5, "700 to 1350 nm": 2.7}, "mean_interband_ε2_from_800_to_2500_nm": 59}, "ground_state": {"method": "r²SCAN", "program": "dft", "energy_above_hull_meV_per_atom": 72, "magnetic_order": "none"}, "notes_on_the_results": {"notes": ["The free electrons' plasma energy is 5.98 eV (6.7 at 4° from a, 5.8 along b and 5.4 nearly perpendicular to the ab plane). The plasmon is given for light polarised in the direction in which the crystal conducts best. With the transitions between bands, the lowest plasmon lies at 10.28 eV, where that polarisation's ε₁ rises through zero and ε₂, with the free electrons' part, is 1.9.", "For light polarised in the direction in which the crystal conducts best, the ε₂ of the transitions between bands is already over 1 at 0.3 eV, the lowest energy that is looked at, so no onset is given. A clear window, in which it stays under 1 just above the plasmon, is looked for only where the plasmon lies under 5 eV.", "At 633 nm, depending on the polarisation, the reflectance runs from 71 to 79%, a contrast of 8 points.", "The absorption of a small sphere of it in water has no strong, clear peak between 0.5 and 5 eV, but rises to 132 μm² per μm³ by 5 eV. The sphere's plasmon needs ε₁ near −3.5 and a small ε₂.", "The remaining notes are on the crystal's structure and ground state.", "Another structure of this formula, one from Alexandria in space group R-3m, lies 71 meV per atom below the crystal."]}, "run_times": {"this_property": ["r²SCAN single point with independent-particle optics (14 atoms, 288 k-points, 144-point k-mesh for the optics, 175 bands, k·p interpolation between the k-points): 83 s on 16 vCPUs (Intel Xeon)."]}}